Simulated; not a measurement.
{"formula": "YSc3Rh4", "space_group": "R-3m", "property": "optical response and colour of a metal", "method": {"name": "r²SCAN", "program": "dft", "known_error": "In our tests on 21 metals, its reflectance near 633 nm missed the measured one by 4 percentage points in the median, but by 19 to 28 in copper, TiN and AuAl₂, and in an earlier test by 38 in VN."}, "notes": ["The spectrum is that of independent particles, without local fields or spin–orbit coupling. The free electrons' damping isn't calculated, but taken as 0.1 eV. The transitions between bands are smeared by 0.1 eV, and their lifetimes, which would smooth peaks and dips, are left out.", "A reflectance is a flat surface's at normal incidence, and the colour is that of its mirror reflection in daylight. They and ε are means over polarisations. The film is free-standing and has that mean ε, and the sunlight is AM1.5G. The sphere is far smaller than the wavelength, and a value for a range is a mean over photon energy. The dip is the lowest clear local minimum from 390 to 750 nm, and its place is only rough.", "The lowest plasmon is taken as the first energy at which ε₁ rises through zero with an ε₂ under 2, or under 5 if that zero is sharp. The strongest peak of energy loss can lie far higher. Over 8 eV ε₁ often grazes zero, so the plasmon can be many eV wide, and another zero could have counted. Its energy hasn't been tested against measurement."], "values": {"unscreened_plasma_energy_of_free_electrons_eV": 4.75, "polarisation_of_plasmon_and_onset": "none, as they are those of the mean ε", "lowest_plasmon_eV": 11.13, "interband_onset_eV": null, "reflectance_percent": {"450 nm": 29, "550 nm": 45, "633 nm": 56, "650 nm": 56}, "permittivity_at_633_nm": {"ε1": -5.1, "ε2": 12}, "dip_in_reflectance": {"wavelength_nm": 430, "reflectance_percent": 28}, "interband_ε2": {"0.5 eV": 83, "0.75 eV": 48, "1 eV": 33, "1.25 eV": 23, "1.5 eV": 14, "2 eV": 11, "3 eV": 6.4, "5 eV": 12}, "plasmonic_quality_−ε1/ε2_at_633_nm": 0.43, "colour_CIELAB": {"L*": 73, "a*": 6, "b*": 20, "C*": 21}, "sunlight_absorbed_by_an_opaque_piece_percent": 41, "daylight_through_a_10_nm_film_percent": 45, "width_of_hyperbolic_range_eV": 0.0, "absorption_of_a_small_sphere_in_water_um2_per_um3": {"400 to 700 nm": 23, "700 to 1350 nm": 6.1}, "mean_interband_ε2_from_800_to_2500_nm": 37}, "structure": {"cell": {"a": 4.609, "c": 22.706}, "sites": [["Y", "3a", 0, 0, 0], ["Sc", "3b", 0, 0, 0.5], ["Sc", "6c", 0, 0, 0.2471], ["Rh", "6c", 0, 0, 0.1275], ["Rh", "6c", 0, 0, 0.3785]], "relaxed_in": "r²SCAN", "starting_structure": "a calculated one from the Alexandria database"}, "ground_state": {"method": "r²SCAN", "program": "dft", "energy_above_hull_meV_per_atom": 26, "magnetic_order": "none"}, "notes_on_the_results": {"notes": ["The free electrons' plasma energy is 4.75 eV (4.7 across c and 4.8 along c). The mean ε₁ first rises through zero at 2.41 eV, but with an ε₂ of 7.1 that is too damped to count as a plasmon. The lowest zero that is sharp, or has little loss, is the plasmon at 11.13 eV.", "Up to 8 eV, the mean ε₂ of the transitions between bands has a local peak of 21 at 4.3 eV. It is already over 1 at 0.3 eV, the lowest energy that is looked at, so no onset is given. A clear window, in which it stays under 1 just above the plasmon, is looked for only where the plasmon lies under 5 eV.", "Between 0.5 and 5 eV, a small sphere of it in water absorbs with its most prominent peak at 2.31 eV, where its cross-section for each volume is 31 μm² per μm³ and ε is −1.6 + 7.5i for the polarisation that absorbs most. By 5 eV that cross-section has risen further, to 42. The sphere's plasmon needs ε₁ near −3.5 and a small ε₂."]}, "run_times": {"this_property": ["r²SCAN single point with independent-particle optics (8 atoms, 500 k-points, 140 bands, k·p interpolation between the k-points): 97 s on 4 vCPUs (AMD EPYC)."]}}